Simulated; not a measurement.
{"material": "amorphous As₃₈Sb₂₃Te₃₉", "nominal_atomic_percent": {"As": 38.0, "Sb": 23.0, "Te": 39.0}, "how_its_cells_were_made": "A learned potential (a NEP) cooled 6 melts of about 100 atoms (starting temperature 1200 K) at 0.7 K/ps, under 0.3 GPa, and another, PET-MAD, annealed them. VASP, in r²SCAN+rVV10 without spin, then relaxed each glass's atoms and volume at 0 K. The melts were cooled under a load, which was chosen to bring six trial glasses near their measured densities. So fast a quench leaves more disorder than a real glass has, and the composition may really crystallise or unmix.", "cell": "Number 2 of 6. One cell's values scatter about the glass's.", "atoms_in_the_cell": {"As": 39, "Sb": 23, "Te": 40}, "structure": {"method": "A learned potential's quench, last relaxed in r²SCAN+rVV10 by our DFT code.", "cubic_cell_side_angstrom": 14.809, "positions_angstrom": {"As": [[0.85, 3.44, 7.09], [9.76, 10.34, 1.13], [7.24, 7.65, 5.13], [13.42, 4.11, 11.45], [12.02, 0.34, 5.72], [4.03, 3.46, 5.8], [6.1, 10.9, 0.57], [13.34, 10.27, 10.35], [5.93, 10.3, 11.79], [1.16, 6.24, 12.32], [11.24, 14.51, 7.98], [0.28, 8.89, 9.27], [8.98, 0.69, 7.97], [2.6, 3.06, 12.8], [9.32, 14.01, 14.51], [9.11, 9.04, 13.93], [5.09, 12.87, 14.28], [3.93, 4.99, 13.61], [1.74, 3.37, 4.74], [4.05, 5.87, 5.21], [12.97, 13.53, 13.7], [3.89, 11.49, 12.61], [5.59, 6.99, 6.84], [12.13, 1.8, 0.71], [7.44, 9.52, 8.89], [5.69, 3.32, 14.32], [7.65, 10.98, 13.47], [1.99, 10.17, 10.51], [14.26, 6.3, 10.48], [9.08, 8.54, 2.69], [11.11, 2.86, 2.74], [13.06, 10.98, 3.27], [2.56, 11.85, 8.74], [5.06, 8.1, 12.54], [0.13, 9.7, 6.97], [14.44, 2.05, 1.63], [0.78, 3.46, 14.6], [13.8, 13.4, 5.65], [14.14, 5.09, 13.59]], "Sb": [[0.62, 12.49, 13.27], [5.71, 2.87, 3.65], [14.01, 7.31, 6.14], [12.53, 1.9, 9.06], [0.64, 14.4, 11.09], [12.4, 10.3, 0.77], [7.98, 0.55, 5.5], [11.17, 6.87, 3.01], [7.14, 5.27, 8.18], [2.09, 0.73, 4.55], [0.7, 10.1, 2.55], [9.61, 3.07, 13.75], [6.08, 11.36, 5.6], [10.0, 14.65, 11.91], [11.66, 10.25, 8.23], [4.71, 1.35, 12.71], [3.14, 12.72, 1.29], [8.42, 9.68, 6.37], [11.62, 14.05, 1.19], [6.16, 2.39, 10.38], [7.22, 13.58, 8.65], [2.68, 4.92, 1.21], [2.55, 8.93, 5.87]], "Te": [[11.27, 12.07, 12.34], [3.33, 8.68, 14.53], [7.28, 13.87, 11.46], [4.68, 4.61, 9.59], [1.71, 14.7, 14.66], [10.86, 5.08, 11.56], [13.14, 1.02, 12.43], [5.39, 9.21, 3.89], [11.86, 9.17, 4.69], [3.52, 7.97, 10.42], [8.05, 1.28, 0.62], [0.65, 8.62, 13.34], [9.66, 4.64, 1.39], [1.47, 3.36, 10.57], [3.41, 2.23, 1.73], [7.32, 12.6, 2.21], [14.67, 14.25, 3.3], [9.47, 10.91, 9.9], [7.94, 7.24, 10.07], [7.44, 4.57, 12.75], [13.47, 4.07, 3.01], [9.91, 6.41, 6.4], [14.21, 12.78, 9.22], [4.55, 10.31, 7.79], [1.6, 5.97, 7.44], [12.83, 7.57, 0.89], [8.32, 3.28, 5.15], [5.52, 5.58, 2.86], [3.73, 13.31, 10.63], [0.97, 7.55, 3.66], [2.28, 11.38, 4.49], [7.64, 7.5, 0.71], [10.15, 13.82, 4.42], [12.69, 7.95, 11.86], [4.97, 14.0, 3.06], [5.27, 0.78, 8.15], [0.76, 0.05, 7.01], [9.99, 3.03, 9.82], [13.04, 3.8, 6.97], [11.64, 7.38, 8.34]]}}, "density": {"method": "The volume that VASP's r²SCAN+rVV10 gave after the learned potential's quench.", "known_error": "It was about 4% under the measured density in 32 chalcogenide glasses and films.", "g_per_cm3": 5.54}, "thermal_conductivity": {"method": "Calculated by the harmonic theory of Allen and Feldman, in r²SCAN+rVV10 without spin, by our plane-wave PAW DFT code. That relaxed the cell's atoms again at its volume, to 0.003 eV/Å, and found its force constants by perturbation theory, at 300 eV and Γ. They were interpolated to 4×4×4 wavevectors. The long-ranged forces of the Born charges are left out in this cell, where the filled and empty levels at that k-point, which may be a defect's, lie within 0.5 eV, and the levels there are smeared by 0.05 eV. A mode's diffusivity sums its couplings to the others by the heat flux, and we gave that sum's delta function a Gaussian's standard deviation of 0.31 meV, which is four spacings of the lower half of the modes. The modes have Bose–Einstein statistics, and the structure is frozen at every temperature. Anharmonicity, the long free paths of sound waves, any electrons' heat and a film's interfaces are left out.", "known_error": "It usually reads low, and it failed its check on changes. For about 35 chalcogenide glasses and films at room temperature, it gave a median of about 0.75 of the measured value, and 0.6 to 1.15 for eight in ten. Most bulk selenides read about 0.7, as did Ge₂Sb₂Te₅, the best-measured film, while one laboratory's films and two Te-rich glasses mostly read high. It followed the changes among bulk Ge–Ga–Se glasses, but among like tellurides it did worse than assuming none. Other temperatures are unchecked, and many such glasses soften or crystallise below 600 K.", "at_300_k_w_per_m_k": 0.13, "along_x_y_and_z_at_300_k_w_per_m_k": [0.154, 0.113, 0.123], "by_temperature_w_per_m_k": {"100 K": 0.122, "150 K": 0.127, "200 K": 0.129, "250 K": 0.13, "300 K": 0.13, "400 K": 0.131, "500 K": 0.131, "600 K": 0.131}}, "run_times": ["r²SCAN+rVV10 relaxation, perturbation theory and Allen–Feldman sums in our DFT code (102 atoms): 2,788 s on 16 vCPUs (AMD EPYC)."]}